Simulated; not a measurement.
{"formula": "Ba3InGaGe2", "space_group": "Imm2", "property": "relaxed structure and formation energy", "method": {"name": "r²SCAN", "program": "dft", "known_error": "On alloys and other crystals with few anions or none in our tests, it missed measured formation enthalpies by 0.05 eV per atom and volumes by 1.5% on average. Its competing phases and elements may have used any of our builds. Put on one zero, their energies agreed within 0.13 meV per atom in nine of ten, but about one magnetic run in fifty ended in another state."}, "notes": ["A learned potential took the relaxation's first steps, and DFT finished it. No distortion of lower symmetry was looked for, except any that an order of spins or orbitals brings, so the crystal may be unstable against one.", "The hull is built from a list of measured and predicted phases of these elements, in the same method. Most of those were relaxed by a learned potential and then loosely by DFT, which in a few left the potential's cell as it was.", "The states at the Fermi level are averaged over about 0.1 eV.", "A label such as Ba1 counts that element's sites, in the structure's order.", "Our list of phases has no other structure of this formula, so none was compared."], "values": {"formation_energy_eV_per_atom": -0.662, "energy_above_hull_meV_per_atom": 23, "cohesive_energy_eV_per_atom": 3.39, "band_gap_eV": 0.0, "states_at_fermi_level_per_eV_per_atom": 0.37, "unenhanced_sommerfeld_coefficient_mJ_per_K2_per_mol_of_atoms": 0.87, "density_g_per_cm3": 5.34, "volume_Å3_per_atom": 32.95, "magnetic_order": "none", "dimensions_of_bonding": 3, "is_polar": true, "nearest_neighbours_Å": {"Ga–Ge": 2.61, "In–Ga": 2.64, "In–Ge": 2.72, "Ba–Ga": 3.46, "Ba–Ge": 3.51}, "neighbours": {"Ba1": "2 Ga at 3.46 Å, 5 Ge (4 at 3.52 and 1 at 3.59 Å) and 8 Ba (2 at 4.24, 4 at 4.33 and 2 at 4.43 Å)", "Ba2": "5 Ge (4 at 3.51 and 1 at 3.63 Å), 2 In at 3.57 Å and 8 Ba (4 at 4.33 and 4 at 4.43 Å)", "Ba3": "4 Ga at 3.63 Å, 4 In at 3.65 Å, 4 Ge (2 at 3.71 and 2 at 3.90 Å) and 6 Ba (2 at 4.24 and 4 at 4.43 Å)", "In": "1 Ga at 2.64 Å, 2 Ge at 2.72 Å and 6 Ba (2 at 3.57 and 4 at 3.65 Å)", "Ga": "2 Ge at 2.61 Å, 1 In at 2.64 Å and 6 Ba (2 at 3.46 and 4 at 3.63 Å)", "Ge1": "2 Ga at 2.61 Å (116° apart) and 7 Ba (4 at 3.52, 1 at 3.63 and 2 at 3.71 Å)", "Ge2": "2 In at 2.72 Å (109° apart) and 7 Ba (4 at 3.51, 1 at 3.59 and 2 at 3.90 Å)"}, "lowest_mixture_of_other_formulas": [{"formula": "Ba3Ga2Ge2", "space_group": "Immm", "share_of_atoms": 0.5, "formation_energy_eV_per_atom": -0.68, "structure_is_by_analogy": true}, {"formula": "BaGe", "space_group": "Cmcm", "share_of_atoms": 0.286, "formation_energy_eV_per_atom": -0.719, "structure_is_from": "the Materials Project"}, {"formula": "BaIn2", "space_group": "Imma", "share_of_atoms": 0.214, "formation_energy_eV_per_atom": -0.655, "structure_is_from": "the Materials Project"}], "energy_above_that_mixture_meV_per_atom": 23}, "structure": {"cell": {"a": 4.428, "b": 5.134, "c": 20.288}, "sites": [["Ba", "2a", 0, 0, 0], ["Ba", "2a", 0, 0, 0.3674], ["Ba", "2b", 0, 0.5, 0.6781], ["In", "2b", 0, 0.5, 0.2449], ["Ga", "2b", 0, 0.5, 0.1147], ["Ge", "2a", 0, 0, 0.5462], ["Ge", "2a", 0, 0, 0.8229]], "relaxed_in": "r²SCAN", "before_relaxation": {"source": "a calculated one from the Open Quantum Materials Database", "space_group": "Imm2", "cell": {"a": 4.465, "b": 5.103, "c": 20.585}, "sites": [["Ba", "2a", 0, 0, 0], ["Ba", "2a", 0, 0, 0.368], ["Ba", "2b", 0, 0.5, 0.6808], ["In", "2b", 0, 0.5, 0.2456], ["Ga", "2b", 0, 0.5, 0.1152], ["Ge", "2a", 0, 0, 0.5473], ["Ge", "2a", 0, 0, 0.8235]]}}, "notes_on_the_results": {"notes": ["The formation energy is relative to bcc Ba, tetragonal In, α-Ga and diamond Ge.", "No moments survive from a start with parallel spins."]}, "run_times": {"relaxation_and_ground_state": ["The learned potential PET-MAD, first guess at the structure, which DFT may not use (7 atoms): 10 s on 4 vCPUs (AMD EPYC).", "r²SCAN single point, 4 runs (7 atoms): from 16 s (160 k-points, light settings) to 30 s (400 k-points) on 4 vCPUs (AMD EPYC), summing to 98 s.", "r²SCAN relaxation (7 atoms, 160 k-points, 6 steps): 13 s on 16 vCPUs (AMD EPYC).", "r²SCAN single point with band energies (7 atoms, 200 k-points, bands at 220 k-points): 13 s on 16 vCPUs (AMD EPYC).", "Together these used 14 vCPU-minutes."]}}